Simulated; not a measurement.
{"formula": "LaGaO3", "space_group": "Imma", "property": "Seebeck coefficient against doping and temperature", "of": {"carriers": "electrons"}, "method": {"name": "Boltzmann equation at a constant relaxation time, on r²SCAN's bands with spin–orbit coupling", "program": "The DFT code and BoltzTraP2 26.3.1", "known_error": "In our only tests with gaps over 1 eV in r²SCAN, on three oxides and TiCoSb, whose gaps reach 2.2 eV, it fell short of all 14 measured coefficients, typically by a third."}, "notes": ["BoltzTraP2 interpolated the bands from 441 k-points that symmetry leaves distinct, and misses further points near the edges by about 2 meV.", "Each mass is that of one parabolic band with as many electrons and the same conductivity or Seebeck coefficient.", "The values without an axis are for grains of all orientations side by side.", "While one sign of carrier conducts, the coefficient depends on how the relaxation time changes with energy, and not on its length. The second set of values has scattering in proportion to the density of states, which in doped crystals missed measurements by more, nearly always falling short, and sometimes had the wrong sign.", "The highest power factor is sought among the dopings of 10¹⁷ to 10²¹ per cm³ that give the coefficient the carriers' own sign, and leave the Fermi level within 0.5 eV of the gap.", "Doping only moves the Fermi level in the static crystal's bands, which is crude at 10²¹ per cm³. Phonon drag and polarons are left out, and whether the crystal can be so doped or so heated isn't calculated.", "The remaining notes are on the crystal's structure and ground state.", "A measured crystal that otherwise matches it is reported with a distortion to a lower symmetry, which the calculated one lacks.", "The gap in r²SCAN is typically 20 to 30% too narrow, by our tests."], "caution": "Some of these results are doubtful; see the notes after them.", "structure": {"cell": {"a": 5.487, "b": 7.759, "c": 5.539}, "sites": [["La", "4e", 0, 0.25, 0.4943], ["Ga", "4a", 0, 0, 0], ["O", "4e", 0, 0.25, 0.9273], ["O", "8g", 0.25, 0.0394, 0.25]], "relaxed_in": "r²SCAN", "starting_structure": "a calculated one from the Materials Project"}, "values": {"net_doping_per_cm3": [1e+18, 1e+19, 1e+20, 1e+21], "seebeck_coefficient_microvolt_per_K": {"300 K": [-388, -199, -61, null], "600 K": [-478, -283, -113, null], "900 K": [-532, -336, -154, null]}, "seebeck_coefficient_with_scattering_by_density_of_states_microvolt_per_K": {"300 K": [-338, -155, -36, null], "600 K": [-427, -234, -72, null], "900 K": [-477, -281, -102, null]}, "seebeck_coefficient_by_axis_microvolt_per_K": {"a": {"300 K": [-388, -198, -61, null], "600 K": [-478, -282, -112, null], "900 K": [-532, -335, -154, null]}, "b": {"300 K": [-388, -199, -62, null], "600 K": [-479, -284, -114, null], "900 K": [-533, -337, -155, null]}, "c": {"300 K": [-388, -199, -61, null], "600 K": [-478, -283, -113, null], "900 K": [-532, -335, -153, null]}}, "conductivity_over_relaxation_time_1e18_per_ohm_m_s": {"300 K": [0.062, 0.62, 5.7, null], "600 K": [0.06, 0.59, 5.5, null], "900 K": [0.056, 0.55, 5.2, null]}, "conductivity_over_relaxation_time_by_axis_1e18_per_ohm_m_s": {"a": {"300 K": [0.068, 0.68, 6.2, null], "600 K": [0.065, 0.64, 6.0, null], "900 K": [0.061, 0.6, 5.6, null]}, "b": {"300 K": [0.064, 0.64, 6.0, null], "600 K": [0.062, 0.61, 5.8, null], "900 K": [0.058, 0.58, 5.4, null]}, "c": {"300 K": [0.055, 0.54, 5.0, null], "600 K": [0.052, 0.52, 4.8, null], "900 K": [0.049, 0.48, 4.5, null]}}, "fermi_level_above_the_conduction_band_bottom_eV": {"300 K": [-0.05, 0.02, 0.17, null], "600 K": [-0.16, -0.03, 0.15, null], "900 K": [-0.29, -0.1, 0.12, null]}, "conductivity_mass_in_electron_masses": {"300 K": [0.45, 0.46, 0.49, null], "600 K": [0.47, 0.48, 0.51, null], "900 K": [0.51, 0.51, 0.55, null]}, "seebeck_mass_in_electron_masses": {"300 K": [0.44, 0.44, 0.45, null], "600 K": [0.44, 0.45, 0.45, null], "900 K": [0.45, 0.45, 0.46, null]}, "highest_power_factor_over_relaxation_time_1e10_W_per_m_K2_s": {"300 K": 2.7, "600 K": 7.3, "900 K": 12}, "doping_at_that_power_factor_per_cm3": {"300 K": 3e+19, "600 K": 7e+19, "900 K": 1e+20}, "seebeck_coefficient_at_that_power_factor_microvolt_per_K": {"300 K": -131, "600 K": -140, "900 K": -149}, "gap_of_these_bands_eV": 4.19}, "ground_state": {"method": "r²SCAN", "program": "dft", "energy_above_hull_meV_per_atom": 0, "magnetic_order": "none"}, "notes_on_the_results": {"notes": ["The bands have a gap of 4.19 eV, against a gap of 4.19 eV without spin–orbit coupling. r²SCAN puts empty f bands too low and filled ones too high, so these results would be unreliable if the narrow f bands of La lay near a band edge, which this calculation doesn't tell.", "Within 0.3 eV of their bottom, the conduction bands have minima at Γ (one valley).", "A null Seebeck coefficient at one doping is where the Fermi level would lie over 0.5 eV beyond the gap, which wasn't calculated."]}, "run_times": {"this_property": ["r²SCAN+SOC single point with band energies, 3 runs (10 atoms, 72 k-points): from 9 s (bands at 64 k-points) to 24 s (bands at 286 k-points) on 16 vCPUs (AMD EPYC), summing to 47 s.", "BoltzTraP2, band interpolation and Boltzmann transport (10 atoms, 15 bands, 441 irreducible k-points): 12 s on 4 vCPUs (Intel Xeon).", "BoltzTraP2, band interpolation and search for valleys (10 atoms, 15 bands, 441 irreducible k-points): 4 s on 4 vCPUs (Intel Xeon).", "Together these used 14 vCPU-minutes."]}}